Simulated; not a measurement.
{"series": "Core levels after adsorption of HNMe2 on fluorinated crystalline oxides", "what_changes": "the oxide", "about": "These values are gathered from the members' own records, and the series may have further members that aren't given here. A pair of members is compared in the methods that have both. The methods disagree on it if two put it in opposite orders, each by more than any stated margin, and it's otherwise too close to tell if one is within that margin. Signs are counted likewise. A percentage is null where the mean size is within the margin. Agreement between methods doesn't show that they're right.", "quantities": [{"quantity": "N 1s binding energy from the clean face's vacuum level, in eV", "methods_and_checks": ["Plane-wave PAW DFT in VASP 6.6.1, as the difference of total energies with and without a core hole, corrected on a surface for the hole's periodic images. Each functional takes the same structure, which r²SCAN+rVV10 in our DFT code relaxed, mostly from a learned potential's proposal. Each element's binding energies are tied to one measured line, so the functionals' agreement on their size shows little, and it's their changes between members that test them. The runs have a frozen core, and on our test molecules r²SCAN's 2p shifts of Al, Si, P and S were on average 6 to 7% larger than all-electron PySCF's, by up to 0.6 eV, and some metals' were off by as large a share or more. A small shift whose initial- and final-state parts nearly cancel can be off by a larger one. A member with unlike atoms of an element gives the sort that its note names. Unless the quantity names an element, that atom can be of another element from one member to the next, as the one that binds comes first. Outside metals each face has its own zero, its vacuum level, so a change of binding energy between faces includes that of their potentials, and spectra wouldn't show it as it stands. Members can differ in their site and coverage, and their own records have the known errors."], "members": [{"member": "α-cristobalite SiO₂(101) with 4.9 F per nm²", "note": "1s of N in HNMe2, bonded to H and 2 C, and to Si of the surface; its sort is unchecked against measurements", "r²SCAN": 406.98, "HSE06": 407.06, "PBEsol": 407.04}, {"member": "fluorinated monoclinic HfO₂(-111), with 18.3 F per nm²", "note": "1s of N in HNMe2, bonded to H and 2 C, and to Hf of the surface; its sort is unchecked against measurements", "r²SCAN": 406.15, "HSE06": 406.25, "PBEsol": 406.19}], "agreement": {"margin": 0.1, "all methods": {"on_each_member's_sign": {"agree": 2, "disagree": 0}, "on_each_pair's_order": {"agree": 1, "disagree": 0}}, "HSE06 against r²SCAN": {"on_each_member's_sign": {"agree": 2, "disagree": 0}, "on_each_pair's_order": {"agree": 1, "disagree": 0}, "mean_difference": 0.09, "mean_absolute_difference_as_percent_of_the_mean_size": 0.0, "mean_absolute_difference_in_changes_between_members_as_percent_of_their_mean_size": 2.4}, "PBEsol against r²SCAN": {"on_each_member's_sign": {"agree": 2, "disagree": 0}, "on_each_pair's_order": {"agree": 1, "disagree": 0}, "mean_difference": 0.05, "mean_absolute_difference_as_percent_of_the_mean_size": 0.0, "mean_absolute_difference_in_changes_between_members_as_percent_of_their_mean_size": 2.4}}}, {"quantity": "shift from free HNMe2's N bonded to H and 2 C, in eV", "methods_and_checks": ["Plane-wave PAW DFT in VASP 6.6.1, as the difference of total energies with and without a core hole, corrected on a surface for the hole's periodic images. Each functional takes the same structure, which r²SCAN+rVV10 in our DFT code relaxed, mostly from a learned potential's proposal. Each element's binding energies are tied to one measured line, so the functionals' agreement on their size shows little, and it's their changes between members that test them. The runs have a frozen core, and on our test molecules r²SCAN's 2p shifts of Al, Si, P and S were on average 6 to 7% larger than all-electron PySCF's, by up to 0.6 eV, and some metals' were off by as large a share or more. A small shift whose initial- and final-state parts nearly cancel can be off by a larger one. A member with unlike atoms of an element gives the sort that its note names. Unless the quantity names an element, that atom can be of another element from one member to the next, as the one that binds comes first. Outside metals each face has its own zero, its vacuum level, so a change of binding energy between faces includes that of their potentials, and spectra wouldn't show it as it stands. Members can differ in their site and coverage, and their own records have the known errors."], "members": [{"member": "α-cristobalite SiO₂(101) with 4.9 F per nm²", "note": "1s of N in HNMe2, bonded to H and 2 C, and to Si of the surface; counted from free HNMe2's N bonded to H and 2 C; its sort is unchecked against measurements", "r²SCAN": 2.12, "HSE06": 2.18, "PBEsol": 2.07}, {"member": "fluorinated monoclinic HfO₂(-111), with 18.3 F per nm²", "note": "1s of N in HNMe2, bonded to H and 2 C, and to Hf of the surface; counted from free HNMe2's N bonded to H and 2 C; its sort is unchecked against measurements", "r²SCAN": 1.29, "HSE06": 1.37, "PBEsol": 1.22}], "agreement": {"margin": 0.1, "all methods": {"on_each_member's_sign": {"agree": 2, "disagree": 0}, "on_each_pair's_order": {"agree": 1, "disagree": 0}}, "HSE06 against r²SCAN": {"on_each_member's_sign": {"agree": 2, "disagree": 0}, "on_each_pair's_order": {"agree": 1, "disagree": 0}, "mean_difference": 0.07, "mean_absolute_difference_as_percent_of_the_mean_size": 4.1, "mean_absolute_difference_in_changes_between_members_as_percent_of_their_mean_size": 2.4}, "PBEsol against r²SCAN": {"on_each_member's_sign": {"agree": 2, "disagree": 0}, "on_each_pair's_order": {"agree": 1, "disagree": 0}, "mean_difference": -0.06, "mean_absolute_difference_as_percent_of_the_mean_size": 3.5, "mean_absolute_difference_in_changes_between_members_as_percent_of_their_mean_size": 2.4}}}, {"quantity": "C 1s binding energy from the clean face's vacuum level, in eV", "methods_and_checks": ["Plane-wave PAW DFT in VASP 6.6.1, as the difference of total energies with and without a core hole, corrected on a surface for the hole's periodic images. Each functional takes the same structure, which r²SCAN+rVV10 in our DFT code relaxed, mostly from a learned potential's proposal. Each element's binding energies are tied to one measured line, so the functionals' agreement on their size shows little, and it's their changes between members that test them. The runs have a frozen core, and on our test molecules r²SCAN's 2p shifts of Al, Si, P and S were on average 6 to 7% larger than all-electron PySCF's, by up to 0.6 eV, and some metals' were off by as large a share or more. A small shift whose initial- and final-state parts nearly cancel can be off by a larger one. A member with unlike atoms of an element gives the sort that its note names. Unless the quantity names an element, that atom can be of another element from one member to the next, as the one that binds comes first. Outside metals each face has its own zero, its vacuum level, so a change of binding energy between faces includes that of their potentials, and spectra wouldn't show it as it stands. Members can differ in their site and coverage, and their own records have the known errors."], "members": [{"member": "α-cristobalite SiO₂(101) with 4.9 F per nm²", "note": "1s of C in HNMe2, bonded to 3 H and N; its sort is unchecked against measurements", "r²SCAN": 292.35, "HSE06": 292.38, "PBEsol": 292.28}, {"member": "fluorinated monoclinic HfO₂(-111), with 18.3 F per nm²", "note": "1s of C in HNMe2, bonded to 3 H and N; its sort is unchecked against measurements", "r²SCAN": 291.62, "HSE06": 291.68, "PBEsol": 291.55}], "agreement": {"margin": 0.1, "all methods": {"on_each_member's_sign": {"agree": 2, "disagree": 0}, "on_each_pair's_order": {"agree": 1, "disagree": 0}}, "HSE06 against r²SCAN": {"on_each_member's_sign": {"agree": 2, "disagree": 0}, "on_each_pair's_order": {"agree": 1, "disagree": 0}, "mean_difference": 0.045, "mean_absolute_difference_as_percent_of_the_mean_size": 0.0, "mean_absolute_difference_in_changes_between_members_as_percent_of_their_mean_size": 4.1}, "PBEsol against r²SCAN": {"on_each_member's_sign": {"agree": 2, "disagree": 0}, "on_each_pair's_order": {"agree": 1, "disagree": 0}, "mean_difference": -0.07, "mean_absolute_difference_as_percent_of_the_mean_size": 0.0, "mean_absolute_difference_in_changes_between_members_as_percent_of_their_mean_size": 0.0}}}, {"quantity": "shift from free HNMe2's C bonded to 3 H and N, in eV", "methods_and_checks": ["Plane-wave PAW DFT in VASP 6.6.1, as the difference of total energies with and without a core hole, corrected on a surface for the hole's periodic images. Each functional takes the same structure, which r²SCAN+rVV10 in our DFT code relaxed, mostly from a learned potential's proposal. Each element's binding energies are tied to one measured line, so the functionals' agreement on their size shows little, and it's their changes between members that test them. The runs have a frozen core, and on our test molecules r²SCAN's 2p shifts of Al, Si, P and S were on average 6 to 7% larger than all-electron PySCF's, by up to 0.6 eV, and some metals' were off by as large a share or more. A small shift whose initial- and final-state parts nearly cancel can be off by a larger one. A member with unlike atoms of an element gives the sort that its note names. Unless the quantity names an element, that atom can be of another element from one member to the next, as the one that binds comes first. Outside metals each face has its own zero, its vacuum level, so a change of binding energy between faces includes that of their potentials, and spectra wouldn't show it as it stands. Members can differ in their site and coverage, and their own records have the known errors."], "members": [{"member": "α-cristobalite SiO₂(101) with 4.9 F per nm²", "note": "1s of C in HNMe2, bonded to 3 H and N; counted from free HNMe2's C bonded to 3 H and N; its sort is unchecked against measurements", "r²SCAN": 0.94, "HSE06": 0.97, "PBEsol": 0.87}, {"member": "fluorinated monoclinic HfO₂(-111), with 18.3 F per nm²", "note": "1s of C in HNMe2, bonded to 3 H and N; counted from free HNMe2's C bonded to 3 H and N; its sort is unchecked against measurements", "r²SCAN": 0.22, "HSE06": 0.26, "PBEsol": 0.15}], "agreement": {"margin": 0.1, "all methods": {"on_each_member's_sign": {"agree": 2, "disagree": 0}, "on_each_pair's_order": {"agree": 1, "disagree": 0}}, "HSE06 against r²SCAN": {"on_each_member's_sign": {"agree": 2, "disagree": 0}, "on_each_pair's_order": {"agree": 1, "disagree": 0}, "mean_difference": 0.035, "mean_absolute_difference_as_percent_of_the_mean_size": 6.0, "mean_absolute_difference_in_changes_between_members_as_percent_of_their_mean_size": 1.4}, "PBEsol against r²SCAN": {"on_each_member's_sign": {"agree": 2, "disagree": 0}, "on_each_pair's_order": {"agree": 1, "disagree": 0}, "mean_difference": -0.07, "mean_absolute_difference_as_percent_of_the_mean_size": 12.1, "mean_absolute_difference_in_changes_between_members_as_percent_of_their_mean_size": 0.0}}}, {"quantity": "shift from the substrate's own line, of a surface atom that the species has changed, in eV", "methods_and_checks": ["Plane-wave PAW DFT in VASP 6.6.1, as the difference of total energies with and without a core hole, corrected on a surface for the hole's periodic images. Each functional takes the same structure, which r²SCAN+rVV10 in our DFT code relaxed, mostly from a learned potential's proposal. Each element's binding energies are tied to one measured line, so the functionals' agreement on their size shows little, and it's their changes between members that test them. The runs have a frozen core, and on our test molecules r²SCAN's 2p shifts of Al, Si, P and S were on average 6 to 7% larger than all-electron PySCF's, by up to 0.6 eV, and some metals' were off by as large a share or more. A small shift whose initial- and final-state parts nearly cancel can be off by a larger one. A member with unlike atoms of an element gives the sort that its note names. Unless the quantity names an element, that atom can be of another element from one member to the next, as the one that binds comes first. Outside metals each face has its own zero, its vacuum level, so a change of binding energy between faces includes that of their potentials, and spectra wouldn't show it as it stands. Members can differ in their site and coverage, and their own records have the known errors."], "members": [{"member": "α-cristobalite SiO₂(101) with 4.9 F per nm²", "note": "2p3/2 of surface Si bonded to F and 3 O, and to N of the species; its sort is unchecked against measurements", "r²SCAN": -0.1, "HSE06": -0.09, "PBEsol": -0.13}, {"member": "fluorinated monoclinic HfO₂(-111), with 18.3 F per nm²", "note": "4f7/2 of surface Hf bonded to 3 O and 4 F, and to N of the species; its sort is unchecked against measurements", "r²SCAN": 0.97, "HSE06": 1.01, "PBEsol": 0.94}], "agreement": {"margin": 0.1, "all methods": {"on_each_member's_sign": {"agree": 1, "disagree": 0, "too_close_to_tell": 1}, "on_each_pair's_order": {"agree": 1, "disagree": 0}}, "HSE06 against r²SCAN": {"on_each_member's_sign": {"agree": 1, "disagree": 0, "too_close_to_tell": 1}, "on_each_pair's_order": {"agree": 1, "disagree": 0}, "mean_difference": 0.025, "mean_absolute_difference_as_percent_of_the_mean_size": 4.7, "mean_absolute_difference_in_changes_between_members_as_percent_of_their_mean_size": 2.8}, "PBEsol against r²SCAN": {"on_each_member's_sign": {"agree": 1, "disagree": 0, "too_close_to_tell": 1}, "on_each_pair's_order": {"agree": 1, "disagree": 0}, "mean_difference": -0.03, "mean_absolute_difference_as_percent_of_the_mean_size": 5.6, "mean_absolute_difference_in_changes_between_members_as_percent_of_their_mean_size": 0.0}}}]}